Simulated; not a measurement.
{"formula": "CsGaCl4", "space_group": "Pnma", "property": "lattice thermal conductivity", "of": {"temperature_K": 300}, "method": {"name": "harmonic phonons by finite displacements in r²SCAN+rVV10", "program": "Our DFT code for the forces and phonopy 4.13 for the interpolation, with our own scripts for the force constants and sums", "known_error": "In our tests of r²SCAN, 11 of 136 crystals with a measured structure had an imaginary mode, and in 7 crystals whose lowest mode was at 20i to 73i cm⁻¹, VASP's lay within 9 cm⁻¹ of it."}, "notes": ["Wavevectors q are in the reciprocal axes of the conventional cell.", "The remaining notes are on the crystal's structure and ground state.", "The gap of a halide in r²SCAN+rVV10 is typically 25 to 35% too narrow, by our tests."], "caution": "Some of these results are doubtful; see the notes after them.", "values": {"conductivity_W_per_m_K": null}, "structure": {"cell": {"a": 11.607, "b": 7.006, "c": 9.259}, "sites": [["Cs", "4c", 0.1796, 0.25, 0.1707], ["Ga", "4c", 0.0741, 0.25, 0.6927], ["Cl", "4c", 0.2262, 0.25, 0.555], ["Cl", "4c", 0.4136, 0.25, 0.9283], ["Cl", "8d", 0.0835, 0.0002, 0.8334]], "relaxed_in": "r²SCAN+rVV10", "starting_structure": "a measured one from the Crystallography Open Database"}, "ground_state": {"method": "r²SCAN+rVV10", "program": "our DFT code", "energy_above_hull_meV_per_atom": 0, "magnetic_order": "none"}, "notes_on_the_results": {"notes": ["No conductivity was calculated, since the Boltzmann equation needs every phonon to be real.", "There are imaginary modes at 1 of the 8 wavevectors that were calculated. The lowest calculated mode is 11i cm⁻¹ at q = (0, 1/2, 1/2). It has 71% of its kinetic energy on Cl and 20% on Cs. Cl moves furthest. So the crystal would probably distort at 0 K, unless zero-point motion prevents it. Heat can make such a structure stable, which harmonic phonons can't show."]}, "run_times": {"this_property": ["Our DFT code, r²SCAN+rVV10 single point (24 atoms, 16 k-points): 34 s on 4 vCPUs (AMD EPYC).", "Our DFT code, r²SCAN+rVV10 single point, 93 runs: from 10 s (24 atoms, 16 k-points) to 34 s (48 atoms, 8 k-points) on 16 vCPUs, summing to 27 min.", "Our DFT code, r²SCAN DFPT permittivity and Born charges with their ground state (24 atoms, 18 k-points, further k-points of its own for the field's response): 39 s on 16 vCPUs (AMD EPYC).", "phonopy, phonon spectrum and thermal properties from given force constants (24 atoms): 6 s on 4 vCPUs (AMD EPYC).", "phonopy, phonon density of states from given force constants (24 atoms): 3 s on 4 vCPUs (AMD EPYC).", "Together these used 7.5 vCPU-hours."]}}